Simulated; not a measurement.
{"formula": "LaY3S6", "space_group": "P2_1/m", "property": "vacancy", "of": {"defect": "La vacancy", "charge": 0}, "method": {"name": "r²SCAN supercell, relaxed in a fixed cell", "program": "dft", "known_error": "In 25 pure metals the vacancy's energy was 0.3 eV from the measured one on average and up to 1.1 eV off, and five vacancies other than O's in compounds with a gap were 0.2 to 1.1 eV too low; no alloy or metallic compound was checked, and of magnetic compounds only two oxides, whose O vacancies were 0.3 and 0.9 eV too high."}, "notes": ["It is in a supercell of 60 atoms that repeats every 11.1 Å.", "In the compound the chemical potential of La is at most its element's, and wherever it is lower, the vacancy costs less by as much.", "This functional tends to spread holes that may really be localised, with a distortion and a deep level, and no starting structure was made to localise a single one.", "Only the neutral defect was calculated, though in a crystal with a gap a charged one may cost less.", "The remaining notes are on the crystal's structure and ground state.", "The gap in r²SCAN is typically 20 to 30% too narrow, by our tests."], "caution": "Some of these results are doubtful; see the notes after them.", "values": {"formation_energy_with_its_atom_put_in_its_element_eV": 8.94, "the_same_with_no_atom_moved_eV": 10.06, "element_as": "double hcp La (space group P6_3/mmc)", "change_of_net_moment_muB": null}, "structure": {"cell": {"a": 11.122, "b": 4.021, "c": 11.392, "beta": 108.75}, "sites": [["La", "2e", 0.0506, 0.25, 0.1949], ["Y", "2e", 0.1614, 0.25, 0.5876], ["Y", "2e", 0.4439, 0.25, 0.333], ["Y", "2e", 0.6794, 0.25, 0.0016], ["S", "2e", 0.1196, 0.25, 0.9628], ["S", "2e", 0.3938, 0.25, 0.5571], ["S", "2e", 0.4776, 0.25, 0.1109], ["S", "2e", 0.7315, 0.25, 0.7709], ["S", "2e", 0.8031, 0.25, 0.2514], ["S", "2e", 0.9179, 0.25, 0.5925]], "relaxed_in": "r²SCAN", "starting_structure": "a calculated one from the Materials Project"}, "ground_state": {"method": "r²SCAN", "program": "dft", "energy_above_hull_meV_per_atom": 0, "magnetic_order": "none"}, "notes_on_the_results": {"notes": ["In the unrelaxed cell, electrons or holes crowd the bands, for which our own rough estimate has taken 0.59 eV off. Without such corrections, relaxing gains 1.53 eV.", "Relaxing moves the nearest atoms: 8 S by between 0.72 Å inwards and 0.26 Å outwards. The distances that shorten by 0.4 Å or more, to under 3.6 Å, are 1 S–S from 3.65 to 2.10 Å and 1 S–S from 4.02 to 3.60 Å.", "It has no moment in this cell, where both spins share an odd number of electrons equally, though a lone vacancy would have at least one unpaired. The crystal's gap in r²SCAN is 1.42 eV, and the vacancy leaves 1.0 holes in the valence band or near it. Electrons or holes crowd the band of so small a cell, and an estimate of that, 0.20 eV, has been taken off the energy. Even so, the vacancy's energy can lie 0.5 eV from a lone one's.", "A learned potential (PET-OMat) gave DFT its first guess. It also pushed the atoms around this vacancy to look for other minima, and the lowest that it reached in that way led DFT to the form that counts. Such a search can miss a still lower one. Four further starting structures for DFT had a new bond between two of the vacancy's anions. Those gave no clearly lower form. Also relaxed: the same site from its first guess, 0.07 eV higher (its largest move is S's 1.06 Å and its shortest new contact is S–S at 2.11 Å); the same site from a starting structure with bonded anions, 0.36 eV higher (its largest move is S's 1.01 Å and its shortest new contact is S–S at 2.09 Å); the same site from a starting structure with bonded anions, 0.46 eV higher (its largest move is S's 1.13 Å and its shortest new contact is S–S at 2.11 Å); the same site from a starting structure with bonded anions, 0.54 eV higher."]}, "run_times": {"this_property": ["The learned potential PET-OMat, relaxations of a supercell with a vacancy (59 atoms, 1 defect position): 49 s on 16 vCPUs (Intel Xeon).", "r²SCAN relaxation in a fixed cell, 13 runs (6 k-points): from 31 s (60 atoms, 5 steps) to 1.9 min (59 atoms, spin-polarised, 11 steps) on 16 vCPUs (AMD EPYC), summing to 14 min.", "r²SCAN single point, 17 runs (59 atoms): from 22 s (6 k-points) to 52 s (6 k-points, spin-polarised) on 16 vCPUs (AMD EPYC), summing to 11 min.", "r²SCAN single point, 2 runs (20 atoms): 12 s (18 k-points) and 16 s (36 k-points) on 4 vCPUs (AMD EPYC).", "Together these used 6.8 vCPU-hours.", "Its runs, timed or not, include those on the perfect crystal, but not any shared ones behind its element's energy."]}}